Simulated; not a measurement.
{"formula": "LaMgAuZn2", "space_group": "Imm2", "property": "electric field gradients and quadrupole couplings", "method": {"name": "r²SCAN", "program": "dft", "known_error": "These runs use's own PAW data, which differ from the ground state's."}, "notes": ["The gradients are for atoms at rest. Vzz is the tensor's principal value of largest size. A coupling is the size of eQVzz/h, for the isotope's tabulated quadrupole moment Q (Stone, IAEA, INDC(NDS)-0833, 2021). A site's number counts its element's sites in the structure's order.", "Spin–orbit coupling is left out, which can move the gradients at and beside Au. In our tests it moved some heavy elements' by next to nothing, and Bi's in Bi₂Se₃ by over half."], "caution": "Some of these results are doubtful; see the notes after them.", "structure": {"cell": {"a": 4.134, "b": 4.24, "c": 12.175}, "sites": [["La", "2a", 0, 0, 0], ["Mg", "2b", 0, 0.5, 0.2496], ["Au", "2a", 0, 0, 0.6058], ["Zn", "2a", 0, 0, 0.388], ["Zn", "2b", 0, 0.5, 0.7537]], "relaxed_in": "r²SCAN", "starting_structure": "a calculated one from the Alexandria database"}, "values": {"sites": {"La": {"Vzz_1e21_V_per_m2": 7.34, "asymmetry": 0.04, "isotope": "139La", "quadrupole_coupling_size_MHz": 36.6, "highest_NQR_line_MHz": 7.84}, "Mg": {"Vzz_1e21_V_per_m2": -1.21, "asymmetry": 0.22, "isotope": "25Mg", "quadrupole_coupling_size_MHz": 5.8, "highest_NQR_line_MHz": 1.72}, "Au": {"Vzz_1e21_V_per_m2": -17.9, "asymmetry": 0.51, "Vzz_axis": "along c (towards a neighbouring Zn)", "isotope": "197Au", "quadrupole_coupling_size_MHz": 237, "highest_NQR_line_MHz": 123}, "Zn1": {"Vzz_1e21_V_per_m2": -2.36, "asymmetry": 0.09, "isotope": "67Zn", "quadrupole_coupling_size_MHz": 6.97, "highest_NQR_line_MHz": 2.09}, "Zn2": {"Vzz_1e21_V_per_m2": -3.5, "asymmetry": 0.06, "isotope": "67Zn", "quadrupole_coupling_size_MHz": 10.3, "highest_NQR_line_MHz": 3.09}}}, "ground_state": {"method": "r²SCAN", "program": "dft", "energy_above_hull_meV_per_atom": 46, "magnetic_order": "none"}, "notes_on_the_results": {"notes": ["By Löwdin's projections in the DFT code, Au's d orbitals hold 9.69 electrons, and dxy + dx²−y² − (dxz + dyz)/2 − dz² is −0.01, with z along the axis of Vzz. These counts move charge from anions to cations, so they compare only between sites with like neighbours, and to about 0.03 electron. A positive imbalance makes Vzz more positive, but uneven p orbitals, which aren't counted, often outweigh it.", "The gradient at Au is less sure than the known error says. Those of linear gold(I) were 11 to 38% too small, and those of square-planar gold(III) up to 1.9 mm/s off, most of all where the measured one is near zero.", "At La, Mg, Zn1 and Zn2, a coarser mesh of k-points may change the gradient by up to a quarter, or by 0.04 × 10²¹ V/m² where it is small."]}, "run_times": {"this_property": ["r²SCAN single point with electric field gradients (5 atoms, 3,840 k-points): 77 s on 4 vCPUs (Intel Xeon).", "r²SCAN single point with electric field gradients on a coarser k-mesh as a check (5 atoms, 1,920 k-points): 69 s on 4 vCPUs (Intel Xeon).", "r²SCAN single point (5 atoms, 768 k-points): 28 s on 4 vCPUs (AMD EPYC).", "Together these used 12 vCPU-minutes."]}}